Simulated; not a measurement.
{"formula": "C10H24GaN3", "space_group": "P-1", "property": "electric field gradients and quadrupole couplings", "method": {"name": "r²SCAN+rVV10", "program": "dft", "known_error": "In our tests on 74 crystals, 83 quadrupole couplings of various elements lay typically 10% from the measured ones, and within 25% four times in five, though small ones can be far off."}, "notes": ["The gradients are for atoms at rest. Vzz is the tensor's principal value of largest size. A coupling is the size of eQVzz/h, for the isotope's tabulated quadrupole moment Q (Stone, IAEA, INDC(NDS)-0833, 2021). A site's number counts its element's sites in the structure's order.", "Our tests had no ²H, and no ¹⁴N in a molecule. Where water or a CH₃, NH₃ or NH₄ group turns, a measured coupling is an average, and can be far smaller.", "The remaining notes are on the crystal's structure and ground state.", "In a crystal of molecules, the gap in r²SCAN+rVV10 was typically 35 to 45% narrower than by G₀W₀ in our tests."], "values": {"sites": {"N1": {"Vzz_1e21_V_per_m2": -6.8, "asymmetry": 0.2, "isotope": "14N", "quadrupole_coupling_size_MHz": 3.36, "highest_NQR_line_MHz": 2.69}, "N2": {"Vzz_1e21_V_per_m2": -10.6, "asymmetry": 0.09, "isotope": "14N", "quadrupole_coupling_size_MHz": 5.22, "highest_NQR_line_MHz": 4.03}, "N3": {"Vzz_1e21_V_per_m2": -12.3, "asymmetry": 0.04, "isotope": "14N", "quadrupole_coupling_size_MHz": 6.1, "highest_NQR_line_MHz": 4.63}, "H1": {"Vzz_1e21_V_per_m2": 2.58, "asymmetry": 0.06, "isotope": "2H", "quadrupole_coupling_size_MHz": 0.178, "highest_NQR_line_MHz": 0.136}, "H2": {"Vzz_1e21_V_per_m2": 2.79, "asymmetry": 0.08, "isotope": "2H", "quadrupole_coupling_size_MHz": 0.193, "highest_NQR_line_MHz": 0.148}, "H3": {"Vzz_1e21_V_per_m2": 2.63, "asymmetry": 0.06, "isotope": "2H", "quadrupole_coupling_size_MHz": 0.182, "highest_NQR_line_MHz": 0.139}, "H4": {"Vzz_1e21_V_per_m2": 2.67, "asymmetry": 0.06, "isotope": "2H", "quadrupole_coupling_size_MHz": 0.184, "highest_NQR_line_MHz": 0.141}, "H5": {"Vzz_1e21_V_per_m2": 2.83, "asymmetry": 0.06, "isotope": "2H", "quadrupole_coupling_size_MHz": 0.195, "highest_NQR_line_MHz": 0.149}, "H6": {"Vzz_1e21_V_per_m2": 2.81, "asymmetry": 0.06, "isotope": "2H", "quadrupole_coupling_size_MHz": 0.195, "highest_NQR_line_MHz": 0.149}, "H7": {"Vzz_1e21_V_per_m2": 2.76, "asymmetry": 0.07, "isotope": "2H", "quadrupole_coupling_size_MHz": 0.19, "highest_NQR_line_MHz": 0.146}, "H8": {"Vzz_1e21_V_per_m2": 2.81, "asymmetry": 0.02, "isotope": "2H", "quadrupole_coupling_size_MHz": 0.194, "highest_NQR_line_MHz": 0.147}, "H9": {"Vzz_1e21_V_per_m2": 2.78, "asymmetry": 0.07, "isotope": "2H", "quadrupole_coupling_size_MHz": 0.192, "highest_NQR_line_MHz": 0.147}, "H10": {"Vzz_1e21_V_per_m2": 2.75, "asymmetry": 0.07, "isotope": "2H", "quadrupole_coupling_size_MHz": 0.19, "highest_NQR_line_MHz": 0.146}, "H11": {"Vzz_1e21_V_per_m2": 2.82, "asymmetry": 0.06, "isotope": "2H", "quadrupole_coupling_size_MHz": 0.195, "highest_NQR_line_MHz": 0.149}, "H12": {"Vzz_1e21_V_per_m2": 2.62, "asymmetry": 0.09, "isotope": "2H", "quadrupole_coupling_size_MHz": 0.181, "highest_NQR_line_MHz": 0.14}, "H13": {"Vzz_1e21_V_per_m2": 2.51, "asymmetry": 0.05, "isotope": "2H", "quadrupole_coupling_size_MHz": 0.174, "highest_NQR_line_MHz": 0.132}, "H14": {"Vzz_1e21_V_per_m2": 2.77, "asymmetry": 0.06, "isotope": "2H", "quadrupole_coupling_size_MHz": 0.191, "highest_NQR_line_MHz": 0.146}, "H15": {"Vzz_1e21_V_per_m2": 2.81, "asymmetry": 0.03, "isotope": "2H", "quadrupole_coupling_size_MHz": 0.194, "highest_NQR_line_MHz": 0.147}, "H16": {"Vzz_1e21_V_per_m2": 2.82, "asymmetry": 0.06, "isotope": "2H", "quadrupole_coupling_size_MHz": 0.195, "highest_NQR_line_MHz": 0.149}, "H17": {"Vzz_1e21_V_per_m2": 2.76, "asymmetry": 0.06, "isotope": "2H", "quadrupole_coupling_size_MHz": 0.191, "highest_NQR_line_MHz": 0.146}, "H18": {"Vzz_1e21_V_per_m2": 2.82, "asymmetry": 0.03, "isotope": "2H", "quadrupole_coupling_size_MHz": 0.195, "highest_NQR_line_MHz": 0.147}, "H19": {"Vzz_1e21_V_per_m2": 2.66, "asymmetry": 0.06, "isotope": "2H", "quadrupole_coupling_size_MHz": 0.184, "highest_NQR_line_MHz": 0.14}, "H20": {"Vzz_1e21_V_per_m2": 2.8, "asymmetry": 0.02, "isotope": "2H", "quadrupole_coupling_size_MHz": 0.194, "highest_NQR_line_MHz": 0.146}, "H21": {"Vzz_1e21_V_per_m2": 2.76, "asymmetry": 0.01, "isotope": "2H", "quadrupole_coupling_size_MHz": 0.191, "highest_NQR_line_MHz": 0.144}, "H22": {"Vzz_1e21_V_per_m2": 2.76, "asymmetry": 0.02, "isotope": "2H", "quadrupole_coupling_size_MHz": 0.19, "highest_NQR_line_MHz": 0.144}, "H23": {"Vzz_1e21_V_per_m2": 2.49, "asymmetry": 0.04, "isotope": "2H", "quadrupole_coupling_size_MHz": 0.172, "highest_NQR_line_MHz": 0.131}, "H24": {"Vzz_1e21_V_per_m2": 2.57, "asymmetry": 0.07, "isotope": "2H", "quadrupole_coupling_size_MHz": 0.177, "highest_NQR_line_MHz": 0.136}, "Ga": {"Vzz_1e21_V_per_m2": 18.7, "asymmetry": 0.3, "Vzz_axis": "towards a neighbouring N", "isotope": "69Ga", "quadrupole_coupling_size_MHz": 77.5, "highest_NQR_line_MHz": 39.3}, "C1": {"Vzz_1e21_V_per_m2": 3.0, "asymmetry": 0.14}, "C2": {"Vzz_1e21_V_per_m2": 2.39, "asymmetry": 0.05}, "C3": {"Vzz_1e21_V_per_m2": -4.22, "asymmetry": 0.74}, "C4": {"Vzz_1e21_V_per_m2": -2.35, "asymmetry": 0.71}, "C5": {"Vzz_1e21_V_per_m2": -1.59, "asymmetry": 0.34}, "C6": {"Vzz_1e21_V_per_m2": -1.36, "asymmetry": 0.48}, "C7": {"Vzz_1e21_V_per_m2": 0.4, "asymmetry": 0.55}, "C8": {"Vzz_1e21_V_per_m2": -2.14, "asymmetry": 0.7}, "C9": {"Vzz_1e21_V_per_m2": 2.24, "asymmetry": 0.19}, "C10": {"Vzz_1e21_V_per_m2": 0.44, "asymmetry": 0.27}}}, "structure": {"cell": {"a": 8.336, "b": 9.173, "c": 9.502, "alpha": 69.36, "beta": 64.16, "gamma": 72.33}, "sites": [["N", "2i", 0.0438, 0.3481, 0.3958], ["N", "2i", 0.2316, 0.1086, 0.3159], ["N", "2i", 0.2285, 0.1546, 0.5516], ["H", "2i", 0.0305, 0.0007, 0.6691], ["H", "2i", 0.052, 0.0949, 0.793], ["H", "2i", 0.0924, 0.2913, 0.1827], ["H", "2i", 0.1079, 0.8401, 0.4728], ["H", "2i", 0.1179, 0.4548, 0.8948], ["H", "2i", 0.1463, 0.2541, 0.9119], ["H", "2i", 0.1902, 0.6841, 0.6127], ["H", "2i", 0.1837, 0.7091, 0.9243], ["H", "2i", 0.2201, 0.6537, 0.4277], ["H", "2i", 0.2225, 0.9391, 0.7251], ["H", "2i", 0.2448, 0.7645, 0.142], ["H", "2i", 0.2536, 0.3844, 0.4323], ["H", "2i", 0.2787, 0.3413, 0.1898], ["H", "2i", 0.2649, 0.0574, 0.1058], ["H", "2i", 0.3072, 0.5173, 0.9641], ["H", "2i", 0.3487, 0.5674, 0.1881], ["H", "2i", 0.3963, 0.9192, 0.2169], ["H", "2i", 0.3996, 0.479, 0.6426], ["H", "2i", 0.3931, 0.9671, 0.4496], ["H", "2i", 0.4165, 0.6804, 0.8856], ["H", "2i", 0.4178, 0.2824, 0.6439], ["H", "2i", 0.4508, 0.3231, 0.7971], ["H", "2i", 0.4511, 0.1575, 0.3368], ["H", "2i", 0.4614, 0.1053, 0.096], ["Ga", "2i", 0.0027, 0.4049, 0.7074], ["C", "2i", 0.1288, 0.7121, 0.5234], ["C", "2i", 0.1265, 0.0423, 0.6904], ["C", "2i", 0.1419, 0.3178, 0.5091], ["C", "2i", 0.1651, 0.276, 0.2604], ["C", "2i", 0.1668, 0.3687, 0.8227], ["C", "2i", 0.243, 0.6451, 0.1431], ["C", "2i", 0.2902, 0.6378, 0.9708], ["C", "2i", 0.3368, 0.0924, 0.4125], ["C", "2i", 0.3447, 0.0446, 0.1765], ["C", "2i", 0.369, 0.363, 0.7217]], "relaxed_in": "r²SCAN+rVV10", "starting_structure": "a measured one from the Crystallography Open Database"}, "ground_state": {"method": "r²SCAN+rVV10", "program": "dft", "energy_above_hull_meV_per_atom": 160, "magnetic_order": "none"}, "notes_on_the_results": {"notes": ["By Löwdin's projections, Ga's p orbital along the axis of Vzz holds 0.35 electrons, and the two across it 0.56 each on average. These counts move charge from anions to cations, so they compare only between sites with like neighbours, and to about 0.03 electron. In our tests such counts followed large changes of a gradient, but not always those of about 10%.", "The remaining notes are on the crystal's structure and ground state.", "Its volume ends 6% smaller than in the measured structure from which it began. The calculation leaves out thermal and zero-point expansion."]}, "run_times": {"this_property": ["r²SCAN+rVV10 single point with electric field gradients (76 atoms, 80 k-points): 19 s on 16 vCPUs (AMD EPYC).", "r²SCAN+rVV10 single point (76 atoms, 80 k-points): 62 s on 16 vCPUs (Intel Xeon).", "Together these used 22 vCPU-minutes."]}}